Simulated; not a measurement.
{"formula": "Ba2Ca2Cu3HgO8", "space_group": "P4/mmm", "property": "relaxed structure and formation energy", "method": {"name": "r²SCAN+U (U = 3 eV on Cu)", "program": "dft", "known_error": "On oxides, oxysalts and halides of mono- and divalent Cu in our tests, each left out of the fit of its elements' energies, it missed measured formation enthalpies by 0.02 eV per atom on average. Its competing phases and elements may have used one too. Put on one zero, their energies agreed within 0.13 meV per atom in nine of ten, but about one magnetic run in fifty ended in another state."}, "notes": ["A learned potential took the relaxation's first steps, and DFT finished it. No distortion of lower symmetry was looked for, except any that an order of spins or orbitals brings, so the crystal may be unstable against one.", "The values with spin–orbit coupling rest on a further run, with no atom moved and the spins started along c. All the others leave it out.", "The hull is built from a list of measured and predicted phases of these elements, in the same method. Most of those were relaxed by a learned potential and then loosely by DFT, which in a few left the potential's cell as it was.", "The energies of the metals with a U, and of O₂, F₂ and Cl₂, each have a shift that is fitted to measured formation enthalpies.", "A label such as Cu1 counts that element's sites, in the structure's order.", "Our list of phases has no other structure of this formula, so none was compared.", "Its gap is called direct or indirect in the zone of the magnetic cell, which is twice as large as the crystal's primitive cell and folds its bands.", "In our tests on ten oxides and oxychlorides of divalent Cu, the gap in r²SCAN with a U missed measured ones by 0.4 eV on average, and was from 1.0 too narrow to 0.4 too wide.", "r²SCAN+U can choose the wrong magnetic order, or give one to a crystal that really has none."], "caution": "Some of these results are doubtful; see the notes after them.", "structure": {"cell": {"a": 3.866, "c": 15.958}, "sites": [["Ba", "2g", 0, 0, 0.3156], ["Ca", "2g", 0, 0, 0.0989], ["Cu", "1c", 0.5, 0.5, 0], ["Cu", "2h", 0.5, 0.5, 0.1931], ["Hg", "1d", 0.5, 0.5, 0.5], ["O", "2f", 0, 0.5, 0], ["O", "2h", 0.5, 0.5, 0.3763], ["O", "4i", 0, 0.5, 0.1961]], "relaxed_in": "r²SCAN+U (U = 3 eV on Cu)", "before_relaxation": {"source": "a calculated one from the Materials Project", "space_group": "P4/mmm", "cell": {"a": 3.893, "c": 16.248}, "sites": [["Ba", "2g", 0, 0, 0.3161], ["Ca", "2g", 0, 0, 0.0991], ["Cu", "1c", 0.5, 0.5, 0], ["Cu", "2h", 0.5, 0.5, 0.1919], ["Hg", "1d", 0.5, 0.5, 0.5], ["O", "2f", 0, 0.5, 0], ["O", "2h", 0.5, 0.5, 0.3763], ["O", "4i", 0, 0.5, 0.1963]]}}, "values": {"formation_energy_eV_per_atom": -1.973, "energy_above_hull_meV_per_atom": 5, "band_gap_eV": 0.77, "gap_is_direct": false, "least_direct_gap_eV": 1.51, "density_g_per_cm3": 6.09, "volume_Å3_per_atom": 14.91, "magnetic_order": "antiferromagnetic", "kind_of_order_is_decided_in_this_method": true, "net_moment_μB_per_formula_unit": 0.0, "formation_energy_with_spin_orbit_eV_per_atom": -1.977, "band_gap_with_spin_orbit_eV": 0.75, "dimensions_of_bonding": 3, "is_polar": false, "nearest_neighbours_Å": {"Cu–O": 1.93, "Hg–O": 1.97, "Ca–O": 2.48, "Ba–O": 2.72}, "neighbours": {"Ba": "8 O (4 at 2.72 and 4 at 2.90 Å)", "Ca": "8 O (4 at 2.48 and 4 at 2.50 Å) [CaO₈ cube]", "Cu1 and Cu2": "4 O at 1.93 Å [CuO₄ square]", "Hg": "2 O at 1.97 Å (180° apart)", "O1": "2 Cu at 1.93 Å (180° apart) and 4 Ca at 2.50 Å", "O2": "1 Hg at 1.97 Å and 4 Ba at 2.90 Å", "O3": "2 Cu at 1.93 Å (177° apart), 2 Ca at 2.48 Å and 2 Ba at 2.72 Å"}, "shortest_distances_of_other_pairs_Å": {"Cu–Cu": 3.08, "Ca–Cu": 3.12, "Ca–Ca": 3.16, "Ba–Cu": 3.36, "Ba–Ca": 3.46, "Ba–Ba": 3.87, "Hg–Hg": 3.87}, "lowest_mixture_of_other_formulas": [{"formula": "Ba2CuHgO4", "space_group": "P4/mmm", "share_of_atoms": 0.5, "formation_energy_eV_per_atom": -1.891, "structure_is_from": "the Materials Project"}, {"formula": "Ca2CuO3", "space_group": "Immm", "share_of_atoms": 0.3, "formation_energy_eV_per_atom": -2.476, "structure_is_from": "the Materials Project"}, {"formula": "CaCu3O4", "space_group": "Pm-3n", "share_of_atoms": 0.2, "formation_energy_eV_per_atom": -1.446, "structure_is_from": "the Materials Project"}], "energy_above_that_mixture_meV_per_atom": 5}, "notes_on_the_results": {"notes": ["The formation energy is relative to bcc Ba, fcc Ca, Cu's fitted energy, solid Hg and O₂'s fitted energy.", "The relaxed crystal is itself among the listed phases, one from the Materials Project, and the Materials Project or the COD lists a sample in its space group.", "Occupations of the d shells' natural orbitals, out of 1 for each spin, with U = 3 eV on Cu: Cu1, majority 1.00 × 3, 0.97 × 2 and minority 1.00 × 3, 0.96, 0.47; Cu2, majority 1.00 × 3, 0.97 × 2 and minority 1.00 × 3, 0.97, 0.46.", "The electrons with a U may settle in several states, and this is the lowest that a search found in this cell."]}, "run_times": {"relaxation_and_ground_state": ["r²SCAN+U single point, 8 runs: from 16 s (16 atoms, 36 k-points, spin-polarised) to 52 s (16 atoms, 144 k-points, spin-polarised, light settings) on 4 vCPUs (AMD EPYC), summing to 3.9 min.", "r²SCAN+U single point, 13 runs (spin-polarised): from 15 s (32 atoms, 72 k-points, light settings) to 82 s (16 atoms, 392 k-points) on 16 vCPUs, summing to 6.7 min.", "r²SCAN+U search for the lowest filling of the orbitals, 2 runs (spin-polarised, light settings): 38 s (32 atoms, 9 k-points) and 47 s (16 atoms, 16 k-points) on 4 vCPUs (AMD EPYC).", "r²SCAN+U relaxation, 4 runs (spin-polarised): from 26 s (16 atoms, 196 k-points, 6 steps) to 50 s (16 atoms, 392 k-points, 5 steps) on 16 vCPUs (AMD EPYC), summing to 2.3 min.", "r²SCAN+U single point with band energies, 3 runs (32 atoms, spin-polarised): from 22 s (25 k-points, bands at 9 k-points) to 56 s (100 k-points, bands at 45 k-points) on 16 vCPUs (AMD EPYC), summing to 2.0 min.", "r²SCAN+U+SOC single point with band energies (32 atoms, 25 k-points, bands at 9 k-points): 3.6 min on 16 vCPUs (AMD EPYC).", "Together these used 4.3 vCPU-hours."]}}